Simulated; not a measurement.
{"material": "amorphous SiO₂/largely crystalline HfO₂ with an oxide layer of 50% Mo and 50% P", "family": "dipole layers between amorphous silica and largely crystalline hafnia", "design": {"dopant": "Mo", "codopant": "P", "share": 50}, "added_cations_1e14_per_cm2": {"Mo": 3.63, "P": 3.63}, "method": "Learned potentials made this structure. NEP89 quenched the two films, and PET-MAD relaxed them, and then, with every mass set to 25 u, melted the middle of the stack at 5000 K, held it at 3200 K for 4.5 ps, cooled it to 1400 K in 9 ps and then to 100 K, and relaxed it. r²SCAN at 500 eV (PAW, Γ point, dipole correction) then relaxed it for up to 12 steps, towards 0.12 eV/Å. Atoms tagged 0 stayed where the potentials put them, and those tagged 2 moved as one body. The undoped stacks' and crystalline oxides' values were calculated beforehand in the DFT code, with the same PAW files. A threshold shift is the vacuum step of a blank, which is the same stack with a layer of HfO₂, less this stack's. In trials with P alone, no chain of bonds joined the silica to the hafnia in 3 of 16 cells. The shift of such a cell is that of two separate faces with the oxide between them, and not of a bonded gate stack.", "check_against_measurements": "This method missed its check: for six elements, differences between mean shifts were 0.32 V off, where 0.25 was allowed and predicting no change gives 0.44. That supports a large change's direction, and not its size. The other quantities are unchecked. No measured shift was compared for Mo. No measured shift was compared for P.", "limits": "There is no silicon channel, gate metal or fixed charge, and the layer was put at the interface by hand. The potentials have no explicit long-range electrostatics. PET-MAD's energies favour large dipoles more than r²SCAN's do, so it probably exaggerates differences between layers. The slab's free faces can set its gap. The melt's height is fixed by an assumed volume for each oxide, which the added thickness mostly repeats.", "note": "This is one small glass. Its step scatters from glass to glass by 0.6 to 1.2 V, depending on the layer, so only the mean of many is a prediction. A state's shares are as the DFT code divides it among the atoms, and another division would give other shares.", "zero_of_the_shifts": "The blank only adds HfO₂ to HfO₂, which should shift nothing, yet its vacuum step lies 0.26 ± 0.05 V from that of the stack with no layer, for an unknown cause. So the zero of these shifts is unsure by about that much, and those from the blank were mostly more negative than the measured ones.", "threshold_shift_of_all_cells_V": {"mean": -0.335, "standard_error": 0.084, "cells": 124, "mean_from_the_stack_with_no_layer": -0.061}, "r2SCAN": {"vacuum_step_hafnia_less_silica_eV": -1.002, "slab_gap_eV": 2.376, "highest_filled_state_shares": {"O": 0.95, "Si": 0.0, "Hf": 0.05, "P": 0.0, "Mo": 0.0}, "lowest_empty_state_shares": {"O": 0.36, "Si": 0.0, "Hf": 0.02, "P": 0.02, "Mo": 0.6}, "threshold_shift_V": -0.926, "largest_force_left_eV_per_angstrom": 0.093, "dopants": {"Mo": {"effective_coordination_number": 3.74, "oxygen_bond_angstrom": 1.78, "share_of_its_oxygens_on_Si": 0.0, "share_of_its_oxygens_on_Hf": 0.47}, "P": {"effective_coordination_number": 3.93, "oxygen_bond_angstrom": 1.539, "share_of_its_oxygens_on_Si": 0.25, "share_of_its_oxygens_on_Hf": 0.31}}, "Si_O_Si_bridges": 46, "oxygens_on_one_Si": 4, "O_O_bonds": 0}, "structure_from_the_learned_potentials": {"cell_angstrom": [10.5, 10.5, 31.0], "elements": "O O O O Si O O Si Si Si O O Si O O O O Si Si O O O O O Si Si O Si O O O O O Si Si Si O Si Si Si Si O O O O O O Si O O O O O O O O O O Si Si Si O O Si O O Si O O O Si O O O O O Hf O O Hf O O O O Hf O O O O O O O Hf O Hf O Hf O O Hf O O Hf Hf Hf Hf O Hf Hf O O Hf O O Hf O O O O O O Hf Hf O Hf O O O O O Hf Hf Hf O O Hf O Hf O O Hf O O O P O O O P O O P O O O O O O O O P Mo Mo O O O O Mo O Mo O O O O", "tags": "101101000001100010010001011001010111111110001101100101011110111010010001211112222122122111112211122211121112211212122121211121121212222212211222111111111111111111111111111111", "positions_angstrom": [[2.46, 6.888, 10.416], [8.428, 9.501, 7.621], [1.259, 2.517, 9.802], [0.913, 6.088, 13.114], [6.46, 1.243, 6.145], [2.848, 10.086, 15.022], [7.334, 5.438, 5.862], [0.918, 10.482, 6.659], [5.293, 10.36, 8.39], [8.407, 6.592, 6.32], [3.147, 2.494, 6.228], [9.102, 4.876, 12.596], [6.524, 7.906, 11.17], [2.041, 4.934, 6.198], [6.105, 4.55, 8.112], [6.341, 0.931, 7.737], [5.226, 10.426, 9.984], [0.314, 2.493, 8.472], [7.405, 8.448, 8.317], [1.715, 9.895, 10.396], [0.814, 1.424, 7.382], [8.409, 8.034, 5.49], [5.873, 8.886, 7.928], [4.508, 5.144, 10.35], [0.693, 5.272, 7.066], [5.256, 10.369, 11.613], [5.553, 1.378, 12.16], [3.574, 0.929, 6.273], [9.287, 2.164, 8.865], [5.394, 2.83, 9.964], [3.861, 0.274, 7.749], [3.79, 9.9, 12.089], [2.281, 0.068, 5.761], [0.472, 9.444, 9.448], [2.39, 6.224, 13.752], [0.138, 5.034, 12.172], [7.182, 6.534, 11.736], [0.986, 6.62, 9.813], [9.058, 1.288, 10.216], [7.522, 5.181, 12.564], [2.242, 10.241, 11.888], [7.872, 6.982, 7.812], [10.147, 10.115, 5.71], [5.003, 0.852, 5.475], [6.359, 9.254, 12.088], [0.086, 7.947, 9.88], [0.218, 3.897, 7.731], [6.342, 2.457, 11.233], [2.0, 1.323, 12.093], [9.927, 5.966, 6.295], [1.153, 6.205, 8.294], [4.977, 7.577, 10.796], [7.592, 0.254, 5.484], [2.313, 7.621, 14.58], [3.555, 4.084, 8.239], [7.546, 1.526, 10.657], [3.566, 6.188, 12.642], [6.786, 3.83, 12.014], [0.956, 2.328, 11.404], [6.264, 4.364, 6.48], [3.869, 6.44, 11.051], [9.67, 10.332, 9.842], [0.177, 5.492, 10.626], [4.898, 4.13, 9.152], [9.931, 1.797, 11.487], [6.743, 2.852, 6.03], [3.355, 4.049, 6.613], [1.019, 3.684, 12.262], [0.94, 9.397, 7.863], [4.732, 4.597, 5.924], [8.635, 9.6, 6.012], [7.439, 8.374, 9.924], [4.58, 9.505, 23.71], [2.907, 2.866, 19.66], [0.284, 2.293, 19.718], [5.805, 0.733, 22.067], [9.605, 3.955, 20.045], [7.349, 0.759, 25.469], [2.051, 9.503, 23.504], [0.809, 2.505, 25.092], [7.348, 7.761, 25.481], [0.333, 5.128, 18.867], [7.348, 4.254, 25.476], [4.905, 4.259, 25.518], [6.678, 9.637, 21.495], [4.905, 7.753, 25.521], [4.584, 2.507, 23.705], [8.318, 2.391, 20.017], [5.932, 7.665, 21.576], [8.508, 4.384, 21.761], [0.698, 4.23, 21.374], [3.132, 0.854, 21.847], [6.054, 2.506, 25.098], [9.827, 9.505, 23.712], [4.617, 4.093, 19.984], [9.605, 0.023, 17.998], [6.875, 2.289, 21.474], [4.906, 0.758, 25.521], [7.3, 6.014, 23.52], [6.052, 9.505, 25.102], [5.949, 4.155, 21.558], [3.034, 7.853, 21.513], [9.47, 0.608, 20.118], [0.803, 6.006, 25.094], [1.77, 2.438, 21.314], [2.114, 9.841, 21.206], [8.419, 0.67, 21.911], [3.465, 7.755, 23.989], [6.048, 6.006, 25.102], [5.837, 5.886, 19.814], [9.128, 0.905, 15.38], [8.712, 7.757, 24.003], [8.652, 4.356, 18.017], [7.298, 9.507, 23.516], [2.505, 1.608, 18.114], [4.582, 6.008, 23.702], [10.161, 4.259, 25.523], [7.136, 1.786, 17.664], [2.102, 7.759, 25.468], [5.042, 9.502, 19.96], [9.828, 6.009, 23.708], [2.004, 5.811, 21.38], [4.582, 7.486, 20.005], [4.204, 0.949, 17.647], [3.468, 4.257, 23.986], [8.734, 6.475, 19.992], [6.383, 9.591, 17.159], [2.055, 2.508, 23.504], [3.234, 4.175, 21.853], [2.102, 4.252, 25.461], [7.088, 5.921, 21.39], [3.47, 0.756, 23.987], [8.716, 4.258, 24.001], [10.162, 0.757, 25.521], [9.831, 2.509, 23.709], [0.807, 9.503, 25.093], [0.568, 0.588, 21.512], [8.719, 0.757, 23.998], [2.102, 0.754, 25.457], [9.846, 8.933, 20.086], [5.816, 0.485, 18.677], [2.052, 6.012, 23.508], [10.159, 7.754, 25.525], [7.304, 2.511, 23.514], [1.999, 4.541, 16.14], [2.689, 4.971, 14.789], [4.757, 7.581, 17.937], [2.101, 0.032, 19.35], [1.864, 9.127, 14.535], [0.511, 9.165, 15.366], [0.37, 7.052, 21.223], [9.537, 7.596, 20.719], [7.494, 10.318, 19.783], [8.97, 5.647, 15.679], [8.509, 7.837, 21.886], [1.423, 9.355, 13.018], [5.533, 2.182, 19.904], [10.058, 7.259, 17.404], [7.076, 5.617, 14.081], [6.953, 3.52, 15.652], [7.626, 6.29, 15.377], [7.041, 3.515, 17.326], [10.254, 0.15, 16.364], [7.61, 7.816, 15.318], [5.485, 4.009, 18.05], [1.085, 1.276, 16.624], [4.873, 8.183, 15.218], [10.287, 5.607, 17.23], [2.775, 3.481, 16.858], [5.845, 8.01, 16.562], [1.744, 5.901, 16.884], [3.273, 5.824, 19.844], [0.508, 4.149, 15.948], [6.612, 6.062, 16.54]]}, "structure_after_r2SCAN": {"cell_angstrom": [10.5, 10.5, 31.0], "elements": "O O O O Si O O Si Si Si O O Si O O O O Si Si O O O O O Si Si O Si O O O O O Si Si Si O Si Si Si Si O O O O O O Si O O O O O O O O O O Si Si Si O O Si O O Si O O O Si O O O O O Hf O O Hf O O O O Hf O O O O O O O Hf O Hf O Hf O O Hf O O Hf Hf Hf Hf O Hf Hf O O Hf O O Hf O O O O O O Hf Hf O Hf O O O O O Hf Hf Hf O O Hf O Hf O O Hf O O O P O O O P O O P O O O O O O O O P Mo Mo O O O O Mo O Mo O O O O", "tags": "101101000001100010010001011001010111111110001101100101011110111010010001211112222122122111112211122211121112211212122121211121121212222212211222111111111111111111111111111111", "positions_angstrom": [[2.502, 6.915, 10.371], [8.428, 9.501, 7.621], [1.253, 2.498, 9.806], [0.972, 6.05, 13.105], [6.46, 1.243, 6.145], [2.86, 10.055, 14.939], [7.334, 5.438, 5.862], [0.918, 10.482, 6.659], [5.293, 10.36, 8.39], [8.407, 6.592, 6.32], [3.147, 2.494, 6.228], [9.134, 4.884, 12.533], [6.554, 7.902, 11.15], [2.041, 4.934, 6.198], [6.105, 4.55, 8.112], [6.341, 0.931, 7.737], [5.233, 10.417, 9.98], [0.314, 2.493, 8.472], [7.405, 8.448, 8.317], [1.753, 9.883, 10.359], [0.814, 1.424, 7.382], [8.409, 8.034, 5.49], [5.873, 8.886, 7.928], [4.521, 5.135, 10.353], [0.693, 5.272, 7.066], [5.276, 10.354, 11.608], [5.566, 1.367, 12.14], [3.574, 0.929, 6.273], [9.287, 2.164, 8.865], [5.37, 2.8, 9.93], [3.861, 0.274, 7.749], [3.811, 9.881, 12.073], [2.281, 0.068, 5.761], [0.49, 9.431, 9.445], [2.459, 6.201, 13.718], [0.184, 5.008, 12.161], [7.198, 6.521, 11.702], [1.018, 6.622, 9.811], [9.058, 1.266, 10.199], [7.55, 5.14, 12.477], [2.264, 10.204, 11.858], [7.872, 6.982, 7.812], [10.147, 10.115, 5.71], [5.003, 0.852, 5.475], [6.375, 9.236, 12.082], [0.104, 7.939, 9.896], [0.218, 3.897, 7.731], [6.346, 2.417, 11.174], [1.97, 1.271, 12.098], [9.927, 5.966, 6.295], [1.153, 6.205, 8.294], [5.021, 7.581, 10.721], [7.592, 0.254, 5.484], [2.345, 7.578, 14.572], [3.555, 4.084, 8.239], [7.532, 1.464, 10.602], [3.62, 6.241, 12.599], [6.843, 3.801, 11.888], [0.945, 2.293, 11.405], [6.264, 4.364, 6.48], [3.905, 6.463, 11.01], [9.694, 10.322, 9.832], [0.259, 5.465, 10.619], [4.898, 4.13, 9.152], [9.91, 1.788, 11.477], [6.743, 2.852, 6.03], [3.355, 4.049, 6.613], [1.029, 3.641, 12.269], [0.94, 9.397, 7.863], [4.732, 4.597, 5.924], [8.635, 9.6, 6.012], [7.476, 8.39, 9.919], [4.781, 9.283, 23.542], [3.076, 2.648, 19.503], [0.464, 2.062, 19.562], [5.988, 0.521, 21.94], [9.784, 3.724, 19.883], [7.55, 0.536, 25.301], [2.252, 9.281, 23.335], [1.01, 2.283, 24.924], [7.549, 7.539, 25.313], [0.463, 4.887, 18.684], [7.549, 4.032, 25.308], [5.106, 4.037, 25.35], [6.83, 9.421, 21.354], [5.106, 7.531, 25.352], [4.785, 2.285, 23.536], [8.492, 2.174, 19.841], [6.107, 7.437, 21.429], [8.695, 4.167, 21.594], [0.879, 4.008, 21.201], [3.317, 0.64, 21.67], [6.254, 2.284, 24.93], [10.028, 9.282, 23.544], [4.78, 3.879, 19.86], [9.641, -0.1, 17.846], [7.059, 2.064, 21.312], [5.107, 0.536, 25.352], [7.5, 5.792, 23.352], [6.253, 9.283, 24.933], [6.136, 3.94, 21.412], [3.21, 7.628, 21.363], [9.635, 0.389, 19.959], [1.004, 5.784, 24.926], [1.95, 2.209, 21.153], [2.312, 9.628, 21.025], [8.599, 0.452, 21.748], [3.666, 7.533, 23.821], [6.249, 5.784, 24.933], [6.006, 5.668, 19.657], [9.156, 0.92, 15.272], [8.913, 7.535, 23.835], [8.773, 4.136, 17.845], [7.499, 9.285, 23.348], [2.632, 1.436, 17.95], [4.783, 5.785, 23.533], [10.362, 4.037, 25.355], [7.248, 1.575, 17.5], [2.303, 7.536, 25.299], [5.173, 9.292, 19.83], [10.029, 5.787, 23.54], [2.167, 5.597, 21.225], [4.748, 7.259, 19.869], [4.335, 0.777, 17.508], [3.669, 4.035, 23.818], [8.879, 6.26, 19.81], [6.518, 9.399, 17.044], [2.256, 2.286, 23.335], [3.416, 3.955, 21.685], [2.303, 4.03, 25.292], [7.264, 5.699, 21.228], [3.671, 0.534, 23.819], [8.917, 4.036, 23.833], [10.362, 0.535, 25.353], [10.032, 2.287, 23.541], [1.008, 9.281, 24.925], [0.753, 0.344, 21.349], [8.92, 0.535, 23.83], [2.302, 0.531, 25.289], [9.97, 8.713, 19.868], [5.936, 0.28, 18.546], [2.253, 5.79, 23.34], [10.36, 7.532, 25.357], [7.505, 2.289, 23.346], [2.118, 4.429, 16.008], [2.828, 4.918, 14.685], [4.85, 7.403, 17.8], [2.243, -0.15, 19.176], [1.89, 9.074, 14.473], [0.516, 9.12, 15.255], [0.543, 6.84, 20.991], [9.696, 7.38, 20.518], [7.62, 10.138, 19.648], [9.016, 5.435, 15.524], [8.71, 7.622, 21.715], [1.462, 9.26, 12.947], [5.693, 1.969, 19.774], [10.117, 7.039, 17.257], [7.061, 5.476, 13.999], [7.016, 3.333, 15.491], [7.678, 6.112, 15.282], [7.152, 3.297, 17.163], [10.281, 0.117, 16.224], [7.683, 7.634, 15.202], [5.61, 3.786, 17.908], [1.128, 1.208, 16.506], [4.929, 8.075, 15.114], [10.345, 5.391, 17.073], [2.874, 3.342, 16.7], [5.929, 7.848, 16.433], [1.835, 5.75, 16.78], [3.44, 5.606, 19.699], [0.632, 4.044, 15.736], [6.682, 5.897, 16.451]]}, "run_times": ["melt and quench of 2 cells with the learned potential PET-MAD, 64 runs (174 atoms): 2,265 to 5,448 s each on 4 vCPUs (AMD EPYC, Intel Xeon).", "r²SCAN relaxation, 127 runs (174 atoms): 117 to 1,138 s each on 16 vCPUs (AMD EPYC, Intel Xeon).", "HSE06 single point, 4 runs (174 atoms): 547 to 857 s each on 16 vCPUs (AMD EPYC)."]}